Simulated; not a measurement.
{"formula": "Mn2TiS4", "space_group": "C2/m", "property": "lattice thermal conductivity", "of": {"temperature_K": 300}, "method": {"name": "the phonons' Boltzmann equation with three-phonon, four-phonon and isotope scattering but none by spins, and wave-like tunnelling between branches, on forces from r²SCAN", "program": "The DFT code, phono3py 4.13 and FourPhonon 1.3, with our own scripts for the force constants", "known_error": "In our test of r²SCAN near 300 K on 44 crystals that are bonded in three dimensions, it lay typically 13% above single crystals' measured values and 50% above polycrystals', and one in ten was off by a factor of 2. None of those was a metal or a magnet, or held hydrogen."}, "notes": ["The crystal is taken as perfectly ordered, and any mixing of its elements on one kind of site, as in a solid solution, would usually lower the conductivity, and greatly if their masses differ widely.", "The conductivity is a mean over directions, for the perfect lattice as it is at 0 K, whether or not that survives to this temperature.", "The force constants were fitted to the forces in 206 randomly displaced supercells, without the long-range forces of Born charges, for which the crystal's gap in r²SCAN is too narrow.", "The forces are those of the antiferromagnetic state that was calculated, at 0 K. Heat that the spins carry is left out, and so is their scattering of phonons. That scattering would lower the lattice's part, above all where the spins are disordered. In our test at 300 K, MnF₂, MnO and MnTe, and NiO and Fe₂O₃ with a U, came out at 0.7 to 1.4 times their measured conductivities, but Cr₂O₃ at 3.4 times.", "The strongest bonds set the cubic forces' share, which says little of a loosely held atom.", "The carriers' medians are weighted by the heat that each mode carries, and that of the free path needn't be the product of the other two. These medians follow whichever modes still carry the heat, so more scattering can raise them.", "Branches are counted from the lowest at each wavevector.", "The phonons' mesh has 1,530 wavevectors, and a listed mode's share of the heat is that of all its equivalent wavevectors together. The modes nearest Γ also stand for the longer waves that the mesh misses, so their shares, and those of the lowest frequencies, depend on the mesh.", "Tunnelling between branches is in the conductivity, and is left out of the shares of the heat and of the medians.", "An element's sites are numbered in the order in which the structure lists them.", "The heat capacity and the diffusivity too are the vibrations' alone.", "Wavevectors q are in the reciprocal axes of the conventional cell.", "The remaining notes are on the crystal's structure and ground state.", "r²SCAN can choose the wrong magnetic order, or give one to a crystal that really has none."], "caution": "The crystal's structure or ground state is in some doubt; see the notes after the results.", "values": {"conductivity_W_per_m_K": 2.7, "conductivity_by_axis_W_per_m_K": {"a": 2.2, "b": 3.4, "c": 2.1}, "principal_conductivities_W_per_m_K": [2.0, 2.6, 3.4], "isotopically_pure_conductivity_W_per_m_K": 2.7, "conductivity_in_100_nm_grains_W_per_m_K": 2.1, "conductivity_by_axis_within_one_100_nm_grain_W_per_m_K": {"a": 1.6, "b": 2.9, "c": 1.5}, "frequency_below_which_heat_is_carried_in_100_nm_grains_cm-1": {"50%": 72, "90%": 203}, "percent_of_heat_by_the_lowest_three_branches_in_100_nm_grains": 67, "lattice_thermal_diffusivity_mm2_per_s": 1.3, "isochoric_heat_capacity_MJ_per_m3_K": 2.11, "heat_carriers": {"median_free_path_nm": 13, "median_speed_km_per_s": 2.9, "median_lifetime_ps": 4.5, "percent_of_heat_capacity_that_carries_half_the_heat": 1.1}, "frequency_below_which_heat_is_carried_cm-1": {"50%": 61, "90%": 183}, "percent_of_heat_by_frequency_cm-1": {"0 to 25": 10, "25 to 50": 31, "50 to 75": 21, "75 to 100": 11, "100 to 125": 7, "125 to 150": 4, "150 to 175": 4, "175 to 200": 3, "200 to 225": 3, "225 to 250": 2, "over 250": 4}, "percent_of_heat_by_branch": {"1": 18, "2": 33, "3": 24, "4": 3, "5": 4, "6": 2, "7 to 21": 17}, "modes_that_carry_the_most_heat": [{"branch": 3, "at": "q = (1/5, 0, 0)", "equivalent_wavevectors": 2, "frequency_cm-1": 35, "speed_km_per_s": 6.0, "lifetime_ps": 34, "percent_of_heat": 3.8}, {"branch": 2, "at": "q = (1/5, 0, −1/9)", "equivalent_wavevectors": 2, "frequency_cm-1": 20, "speed_km_per_s": 2.9, "lifetime_ps": 88, "percent_of_heat": 2.6}, {"branch": 2, "at": "q = (1/5, 1/17, 0)", "equivalent_wavevectors": 4, "frequency_cm-1": 28, "speed_km_per_s": 3.4, "lifetime_ps": 35, "percent_of_heat": 2.3}, {"branch": 3, "at": "q = (0, 0, 1/9)", "equivalent_wavevectors": 2, "frequency_cm-1": 39, "speed_km_per_s": 5.8, "lifetime_ps": 19, "percent_of_heat": 2.3}, {"branch": 2, "at": "q = (0, 1/17, 0)", "equivalent_wavevectors": 2, "frequency_cm-1": 17, "speed_km_per_s": 3.1, "lifetime_ps": 64, "percent_of_heat": 1.9}, {"branch": 3, "at": "q = (1/5, 1/17, −1/9)", "equivalent_wavevectors": 4, "frequency_cm-1": 46, "speed_km_per_s": 5.0, "lifetime_ps": 13, "percent_of_heat": 1.9}, {"branch": 3, "at": "q = (0, 1/17, 0)", "equivalent_wavevectors": 2, "frequency_cm-1": 32, "speed_km_per_s": 5.5, "lifetime_ps": 19, "percent_of_heat": 1.8}, {"branch": 3, "at": "q = (1/5, 0, −1/9)", "equivalent_wavevectors": 2, "frequency_cm-1": 37, "speed_km_per_s": 5.5, "lifetime_ps": 15, "percent_of_heat": 1.6}], "heat_capacity_weighted_anharmonic_linewidth_percent_of_frequency": 3.6, "cubic_forces_at_classical_thermal_displacements_percent_of_harmonic": 20, "four_phonon_percent_of_heat_carrying_phonons_scattering": 12, "tunnelling_percent_of_conductivity": 10}, "structure": {"cell": {"a": 12.641, "b": 3.553, "c": 6.261, "beta": 116.52}, "sites": [["Mn", "4i", 0.2742, 0, 0.3056], ["Ti", "2a", 0, 0, 0], ["S", "4i", 0.1132, 0, 0.4263], ["S", "4i", 0.3694, 0, 0.0261]], "relaxed_in": "r²SCAN", "starting_structure": "a calculated one from the Open Quantum Materials Database"}, "ground_state": {"method": "r²SCAN", "program": "dft", "energy_above_hull_meV_per_atom": 64, "magnetic_order": "antiferromagnetic"}, "notes_on_the_results": {"notes": ["The direction of the lowest principal value lies 24° from c.", "The conductivity would be 13% higher without four-phonon scattering, and 2% lower in the relaxation-time approximation.", "Our own correction for the longest sound waves, which phono3py's mesh samples poorly, gives 11% of the conductivity.", "The grains' walls are taken to scatter every phonon. The conductivity in grains includes 0.26 W/(m K) of tunnelling, which was calculated again with the walls' scattering added to the modes' widths. The values by axis within one grain include tunnelling.", "Tunnelling isn't calculated again for the mean values without four-phonon scattering and with one isotope of each element, but is held at 0.26 W/(m K).", "By the fitted force constants, the lowest optical mode at Γ is 85 cm⁻¹, moving the atoms mostly along b, with 81% of its kinetic energy on Mn and 19% on S (18% on S1); and the lowest mode of the waves that double the cell, at q = (0, 0, 1/2), is 49 cm⁻¹, moving the atoms mostly along b, with 45% of its kinetic energy on S (33% on S2 and 13% on S1), 29% on Ti and 26% on Mn. A mode can be low because its atoms are heavy, so these shares needn't show which atom is held most loosely.", "A separate calculation of its harmonic spectrum, by frozen waves, found no imaginary mode at its own wavevectors.", "The remaining notes are on the crystal's structure and ground state.", "Calculated moments can open a gap as narrow as this crystal's in one that is really a metal, as r²SCAN's do in TaSe₂, though a real gap may also be wider."]}, "run_times": {"this_property": ["Drawing of randomly displaced supercells: 1 s on 4 vCPUs (Intel Xeon).", "r²SCAN single point, 210 runs (spin-polarised): from 22 s (21 atoms, 48 k-points) to 1.9 min (28 atoms, 56 k-points) on 16 vCPUs (Intel Xeon), summing to 2.7 h.", "phono3py and FourPhonon, phonon Boltzmann transport with three-phonon scattering and randomly sampled four-phonon processes, after a fit of force constants to given forces (7 atoms, 1,530 three-phonon q-points): 4.4 min on 16 vCPUs (AMD EPYC).", "Together these used 45 vCPU-hours."]}}